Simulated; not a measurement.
{"formula": "CsK2PbCl5", "space_group": "Immm", "property": "refractive index and optical absorption", "method": {"name": "r²SCAN with spin–orbit coupling, by independent particles, with the shift that would give HSE06's gap without the coupling, and without excitons, local fields or phonons", "program": "dft", "known_error": "In our tests it missed 15 measured gaps of compounds of Tl, Pb or Bi by 0.4 eV on average, mostly too low, and eight refractive indices were 4% too high."}, "notes": ["Each transition is smeared by 0.1 eV, which limits how well an onset is placed.", "In our tests on five halides of Tl or Pb, HSE06's gap with the coupling was 0.4 to 1.0 eV narrower than the measured one.", "The remaining notes are on the crystal's structure and ground state.", "Without spin–orbit coupling, the gap in r²SCAN+rVV10 of a halide of Tl or Pb is typically about 10% too narrow.", "With spin–orbit coupling a gap in r²SCAN+rVV10 is usually too narrow, so it needn't be nearer the real one than the gap without."], "structure": {"cell": {"a": 5.453, "b": 7.606, "c": 15.211}, "sites": [["Cs", "2a", 0, 0, 0], ["K", "4j", 0.5, 0, 0.2953], ["Pb", "2c", 0.5, 0.5, 0], ["Cl", "2d", 0.5, 0, 0.5], ["Cl", "8l", 0, 0.2514, 0.361]], "relaxed_in": "r²SCAN+rVV10", "starting_structure": "a calculated one from the Alexandria database"}, "values": {"refractive_index_at_long_wavelengths": 1.73, "electronic_permittivity": 3.01, "refractive_index_at_589_nm": 1.8, "refractive_index_at_589_nm_by_polarisation": {"along a": 1.88, "along b": 1.74, "along c": 1.77}, "birefringence_at_long_wavelengths": 0.092, "birefringence_at_589_nm": 0.143, "abbe_number": 13, "onset_of_direct_absorption_at_1_per_μm_eV": 3.35, "onset_above_band_gap_eV": 0.08, "onset_of_direct_absorption_at_10_per_μm_eV": 3.35, "direct_absorption_at_589_nm_per_μm": 0, "efficiency_of_an_ideal_solar_cell_0.5_μm_thick_by_direct_absorption_percent": 1.9}, "ground_state": {"method": "r²SCAN+rVV10", "program": "dft", "energy_above_hull_meV_per_atom": 67, "magnetic_order": "none"}, "notes_on_the_results": {"notes": ["Every transition is moved up by 0.42 eV, which without the coupling would make the least direct gap 4.09 eV, as in HSE06. The coupling narrows r²SCAN's least direct gap by 0.74 eV, to 2.93 eV, which the shift makes 3.35 eV. It narrows r²SCAN's band gap by 0.71 eV, and the same change turns the 3.98 eV in HSE06 into 3.27 eV.", "All polarisations reach 1 per μm together, at 3.35 eV.", "Up to 10 eV, the mean ε₂, smoothed by 0.1 eV, has 5 peaks, of which the lowest in energy and the most prominent are 1.8 at 3.5 eV, 2.2 at 5.4 eV, 2.0 at 6.3 eV and 2.5 at 7.1 eV.", "Without the coupling, by the same functional and shift, absorption would reach 1 per μm at 4.09 eV, which is 0.11 eV above its band gap of 3.98 eV; the spread between polarisations would be 0.81 eV; the index at 589 nm would be 1.76; the Abbe number would be 21.3; a film's efficiency would be 0.0%."]}, "run_times": {"this_property": ["r²SCAN single point, 2 runs (9 atoms): 11 s (36 k-points) and 21 s (135 k-points) on 4 vCPUs (Intel Xeon).", "r²SCAN single point with band energies, 3 runs (9 atoms, 36 k-points): from 14 s (bands at 30 k-points) to 22 s (bands at 41 k-points) on 4 vCPUs (Intel Xeon), summing to 54 s.", "HSE06 single point with band energies (9 atoms, 16 k-points, bands at 2 k-points): 9 s on 16 vCPUs (Intel Xeon).", "r²SCAN+SOC single point with band energies (9 atoms, 36 k-points, with a search for the band edges over many further k-points): 17 s on 16 vCPUs (Intel Xeon).", "r²SCAN+SOC single point with independent-particle optics (9 atoms, 135 k-points, 3,645-point k-mesh for the optics, 186 bands): 17 min on 16 vCPUs (Intel Xeon).", "r²SCAN single point with independent-particle optics (9 atoms, 135 k-points, 3,645-point k-mesh for the optics, 93 bands): 90 s on 16 vCPUs (Intel Xeon).", "r²SCAN single point with independent-particle optics (9 atoms, 48 k-points, 93 bands, k·p interpolation between the k-points): 77 s on 4 vCPUs (Intel Xeon).", "Together these used 5.2 vCPU-hours."]}}